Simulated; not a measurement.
{"formula": "Ba2Pd3AuIn4", "space_group": "P-4m2", "property": "phonon-limited electrical resistivity", "method": {"name": "An attempt at harmonic phonons and their coupling to the electrons by linear response in PBEsol, with spin–orbit coupling", "program": "dft", "known_error": "In our tests on 16 heavy metals it gave 0.6 to 1.3 times the measured resistivities, and typically 0.85 times."}, "notes": ["The second relaxation has no spin–orbit coupling.", "It's in PBEsol since we don't run r²SCAN's linear response with spin–orbit coupling."], "structure": {"cell": {"a": 4.898, "c": 10.495}, "sites": [["Ba", "2g", 0, 0.5, 0.2397], ["Pd", "1a", 0, 0, 0], ["Pd", "2g", 0, 0.5, 0.6201], ["Au", "1b", 0.5, 0.5, 0], ["In", "1c", 0.5, 0.5, 0.5], ["In", "1d", 0, 0, 0.5], ["In", "2g", 0, 0.5, 0.8777]], "relaxed_in": "r²SCAN", "starting_structure": "a calculated one from the Alexandria database"}, "values": {"resistivity_300K_microohm_cm": null}, "ground_state": {"method": "r²SCAN", "program": "dft", "energy_above_hull_meV_per_atom": 22, "magnetic_order": "none"}, "notes_on_the_results": {"notes": ["No value is given. In PBEsol it has an imaginary harmonic phonon, of 3.8i meV at Γ. The crystal may distort, or be held by its atoms' own motion, or the functional may be wrong. A mode this small can also come from too few k-points. Over the two modes of that frequency, In has 40% of the atoms' mean square displacement, Pd 36% and Au 21%. That displacement is 100% in the plane of a and b. Of the mean square motion between In and its nearest neighbours (Pd and Au), 1% is along the bonds and the rest across them. For the linear response, the crystal was first relaxed again in PBEsol, where its volume is 3.1% smaller."]}, "run_times": {"this_property": ["PBEsol single point, 2 runs (10 atoms): 11 s (75 k-points) and 37 s (384 k-points) on 4 vCPUs (Intel Xeon).", "PBEsol relaxation (10 atoms, 144 k-points, 6 steps): 33 s on 4 vCPUs (Intel Xeon).", "PBEsol+SOC DFPT electron–phonon coupling with its ground state, Boltzmann resistivity and Eliashberg equations, stopped early after an imaginary phonon (10 atoms, 64 k-points, 8-point q-mesh): 12 min on 60 vCPUs (Intel Xeon).", "Together these used 12 vCPU-hours."]}}